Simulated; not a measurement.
{"formula": "C10H16O5", "space_group": "P-1", "property": "relaxed structure and formation energy", "method": {"name": "r²SCAN+rVV10", "program": "dft", "known_error": "On molecular and organic crystals with hydrogen in our tests, none with a Hubbard U, it put 14 formation energies 0.1 eV per atom below their measured enthalpies, and made volumes 5% too small, on average. Its competing phases and elements may have used any of our builds. Put on one zero, their energies agreed within 0.13 meV per atom in nine of ten, but about one magnetic run in fifty ended in another state."}, "notes": ["The hull is built from a list of measured and predicted phases of these elements, in the same method. Most of those were relaxed by a learned potential and then loosely by DFT, which in a few left the potential's cell as it was.", "The formation energy leaves out zero-point energy, which matters with so much hydrogen.", "The cohesive energy is relative to free atoms, and not to free molecules.", "An organic compound can lie far above the hull and still keep, since its bonds change only over high barriers.", "The groups are judged by their atoms' distances, and leave out bonds to metals.", "A label such as C1 counts that element's sites, in the structure's order.", "The formation energy is relative to graphite, H₂ molecules and O₂ molecules.", "Our list of phases has no other structure of this formula, so none was compared.", "In a crystal of molecules, the gap in r²SCAN+rVV10 was typically 35 to 45% narrower than by G₀W₀ in our tests."], "structure": {"cell": {"a": 6.245, "b": 6.399, "c": 13.887, "alpha": 86.62, "beta": 89.63, "gamma": 64.22}, "sites": [["C", "2i", 0.0119, 0.4875, 0.3338], ["C", "2i", 0.0453, 0.2581, 0.6559], ["C", "2i", 0.1587, 0.7639, 0.3956], ["C", "2i", 0.1563, 0.0504, 0.911], ["C", "2i", 0.1612, 0.5392, 0.735], ["C", "2i", 0.1618, 0.4134, 0.8319], ["C", "2i", 0.2236, 0.1528, 0.821], ["C", "2i", 0.2622, 0.1391, 0.5926], ["C", "2i", 0.3219, 0.4368, 0.9065], ["C", "2i", 0.485, 0.0089, 0.7987], ["H", "2i", -0.0129, 0.5949, 0.5952], ["H", "2i", -0.029, 0.1565, 0.9277], ["H", "2i", -0.0165, 0.4908, 0.862], ["H", "2i", 0.1208, 0.9467, 0.3989], ["H", "2i", 0.1106, 0.723, 0.7444], ["H", "2i", 0.1925, 0.4038, 0.3064], ["H", "2i", 0.1884, 0.681, 0.4684], ["H", "2i", 0.1787, 0.8759, 0.8983], ["H", "2i", 0.2671, 0.0414, 0.9729], ["H", "2i", 0.3199, 0.6759, 0.3549], ["H", "2i", 0.3393, 0.4694, 0.7052], ["H", "2i", 0.4025, 1.0034, 0.1392], ["H", "2i", 0.4125, 0.4977, 0.0731], ["H", "2i", 0.4749, 0.8504, 0.5458], ["H", "2i", 0.4544, 0.9178, 0.2626], ["H", "2i", 0.4883, 0.1659, 0.2161], ["O", "2i", 0.0694, 0.137, 0.7475], ["O", "2i", 0.2838, 0.4288, 0.9935], ["O", "2i", 0.3342, 0.2516, 0.5377], ["O", "2i", 0.35, 0.9117, 0.5965], ["O", "2i", 0.503, 0.4681, 0.8721]], "relaxed_in": "r²SCAN+rVV10", "before_relaxation": {"source": "a measured one from the Crystallography Open Database", "space_group": "P-1", "cell": {"a": 6.474, "b": 6.53, "c": 13.884, "alpha": 86.93, "beta": 88.99, "gamma": 64.08}, "sites": [["C", "2i", 0.0018, 0.4908, 0.3313], ["C", "2i", 0.052, 0.2597, 0.6578], ["C", "2i", 0.1479, 0.7612, 0.3905], ["C", "2i", 0.1651, 0.0563, 0.9122], ["C", "2i", 0.1674, 0.5353, 0.7359], ["C", "2i", 0.1684, 0.4128, 0.8332], ["C", "2i", 0.2289, 0.1575, 0.8217], ["C", "2i", 0.2608, 0.1421, 0.5925], ["C", "2i", 0.3237, 0.439, 0.9061], ["C", "2i", 0.4817, 0.0155, 0.7975], ["H", "2i", 0.0029, 0.5806, 0.6044], ["H", "2i", 0.0046, 0.152, 0.9285], ["H", "2i", 0.0086, 0.4864, 0.859], ["H", "2i", 0.1111, 0.9227, 0.3952], ["H", "2i", 0.1215, 0.6988, 0.7448], ["H", "2i", 0.1591, 0.4095, 0.3057], ["H", "2i", 0.1736, 0.6868, 0.4553], ["H", "2i", 0.1847, 0.9021, 0.9005], ["H", "2i", 0.2648, 0.0495, 0.9657], ["H", "2i", 0.2869, 0.6875, 0.3519], ["H", "2i", 0.3231, 0.4683, 0.7076], ["H", "2i", 0.4223, 0.9919, 0.1474], ["H", "2i", 0.425, 0.499, 0.0776], ["H", "2i", 0.457, 0.86, 0.5501], ["H", "2i", 0.4771, 0.9137, 0.259], ["H", "2i", 0.4934, 0.139, 0.2167], ["O", "2i", 0.0796, 0.1403, 0.7493], ["O", "2i", 0.2811, 0.4347, 0.9941], ["O", "2i", 0.3343, 0.2493, 0.5387], ["O", "2i", 0.3418, 0.9182, 0.5948], ["O", "2i", 0.4979, 0.4677, 0.8729]]}}, "values": {"formation_energy_eV_per_atom": -0.452, "energy_above_hull_meV_per_atom": 127, "cohesive_energy_eV_per_atom": 4.6, "band_gap_eV": 4.53, "gap_is_direct": false, "least_direct_gap_eV": 4.59, "density_g_per_cm3": 1.44, "volume_Å3_per_atom": 8.05, "magnetic_order": "none", "covalent_groups_of_non_metals_per_formula_unit": {"C10H16O5": 1}, "dimensions_of_bonding": 0, "is_polar": false, "nearest_neighbours_Å": {"H–O": 1.01, "C–H": 1.09, "C–O": 1.23}, "neighbours": {"C1 and C5": "2 H at 1.09 Å (106 to 108° apart) and 2 C at 1.52 to 1.53 Å (C–C–C 109 to 112°)", "C2 and C7": "1 O at 1.42 to 1.45 Å and 3 C at 1.52 to 1.56 Å", "C3, C4 and C10": "3 H at 1.09 Å and 1 C at 1.52 to 1.53 Å", "C6": "1 H at 1.09 Å and 3 C (1 at 1.50, 1 at 1.53 and 1 at 1.56 Å)", "C8 and C9": "2 O at 1.23 to 1.31 Å (123° apart) and 1 C at 1.50 to 1.53 Å", "H1, H2, H3, H4, H5, H6, H7, H8, H9, H10, H11, H12, H15 and H16": "1 C at 1.09 Å", "H13 and H14": "1 O at 1.01 to 1.02 Å, facing 1 O at 1.56 to 1.61 Å (O–H···O 176 to 177°)", "O1": "2 C at 1.42 and 1.45 Å (120° apart)", "O2 and O3": "1 C at 1.23 Å", "O4 and O5": "1 H at 1.01 to 1.02 Å and 1 C at 1.31 Å"}, "lowest_mixture_of_other_formulas": [{"formula": "H2O", "space_group": "R-3", "share_of_atoms": 0.484, "formation_energy_eV_per_atom": -1.067, "structure_is_from": "the Materials Project"}, {"formula": "C", "share_of_atoms": 0.274}, {"formula": "CH4", "space_group": "I-43m", "share_of_atoms": 0.242, "formation_energy_eV_per_atom": -0.258, "structure_is_from": "the Materials Project"}], "energy_above_that_mixture_meV_per_atom": 127}, "measured": ["Measured at 100 K: a = 6.474 Å, b = 6.530 Å, c = 13.884 Å, α = 86.93°, β = 88.99° and γ = 64.08° (Barnes and Weakley, Acta Crystallographica E, 2003; COD 2201914). The relaxed volume is 5.4% smaller. In the measured cell, the relaxed fractional coordinates put every atom but H within 0.11 Å of its measured place, and every H within 0.21 Å. A measured place of H is often rough, above all where it was found with X-rays, which hardly see H and put it too near the atom that it is bonded to."], "notes_on_the_results": {"notes": ["DFT reaches this structure both by itself and after a learned potential has taken the relaxation's first steps. No distortion of lower symmetry was looked for, except any that an order of spins or orbitals brings, so the crystal may be unstable against one.", "Its volume ends 5% smaller than in the measured structure from which it began. The calculation leaves out thermal and zero-point expansion.", "The strongest bonds, judged by their lengths, form separate C₁₀H₁₆O₅ groups, and the shortest contact between those is H–O at 1.56 Å. Between atoms other than H it is O–O at 2.58 Å.", "No moments survive from a start with parallel spins.", "The band gap is indirect, from the zone-boundary point k = (0.5, 0.5, 0.5) to the zone-boundary point k = (0, 0.5, 0.5). The least direct gap lies at the zone-boundary point k = (0, 0.5, 0.5). Here k is in the reciprocal axes of the conventional cell."]}, "run_times": {"relaxation_and_ground_state": ["The learned potential PET-MAD, first guess at the structure, which DFT may not use (62 atoms): 60 s on 4 vCPUs (AMD EPYC).", "r²SCAN+rVV10 single point, 2 runs (62 atoms, 24 k-points, spin-polarised): 13 to 26 s each on 16 vCPUs (Intel Xeon).", "r²SCAN+rVV10 relaxation, 5 runs (62 atoms): from 6 s (24 k-points, 2 steps) to 55 s (96 k-points, 2 steps) on 16 vCPUs, summing to 2.6 min.", "r²SCAN+rVV10 single point with band energies, 2 runs (62 atoms, 24 k-points): 12 s (bands at 84 k-points) and 13 s (bands at 29 k-points) on 16 vCPUs.", "Together these used 63 vCPU-minutes."]}}